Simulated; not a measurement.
{"formula": "CaCo2Zn9", "space_group": "I4_1/amd", "property": "electric field gradients and quadrupole couplings", "method": {"name": "r²SCAN", "program": "dft", "known_error": "In our tests on 74 crystals, none a known magnet or with a U, 83 quadrupole couplings lay typically 10% from the measured ones, but small ones can be far off, and in four salts with nearly degenerate d orbitals Fe's Mössbauer splittings were mostly 1.6 to 3 times too large."}, "notes": ["The gradients are for atoms at rest. Vzz is the tensor's principal value of largest size. A coupling is the size of eQVzz/h, for the isotope's tabulated quadrupole moment Q (Stone, IAEA, INDC(NDS)-0833, 2021). A site's number counts its element's sites in the structure's order.", "The gradients are those of the magnetic state, whose order, uneven filling of the orbitals or slight distortion can give a site a gradient or an asymmetry that the structure's symmetry forbids. Where it makes a site's atoms differ, the largest is given. An NQR line leaves out the hyperfine field of that order, which would split it.", "The remaining notes are on the crystal's structure and ground state.", "r²SCAN puts the magnetic metals Cr, Fe and Co too low in energy beside many of their compounds, so one that has been made can seem unstable, most of all where that element is among its competing phases.", "r²SCAN can give a metal moments that are too large, or that the real one lacks, and can choose the wrong order."], "caution": "Some of these results are doubtful; see the notes after them.", "values": {"sites": {"Ca": {"Vzz_1e21_V_per_m2": 0.29, "asymmetry": 0.0, "isotope": "43Ca", "quadrupole_coupling_size_MHz": 0.282, "highest_NQR_line_MHz": 0.061}, "Co": {"Vzz_1e21_V_per_m2": 6.45, "asymmetry": 0.96, "Vzz_axis": "towards a neighbouring Zn", "isotope": "59Co", "quadrupole_coupling_size_MHz": 65.5, "highest_NQR_line_MHz": 12.7}, "Zn1": {"Vzz_1e21_V_per_m2": 4.63, "asymmetry": 0.0, "isotope": "67Zn", "quadrupole_coupling_size_MHz": 13.7, "highest_NQR_line_MHz": 4.1}, "Zn2": {"Vzz_1e21_V_per_m2": -4.57, "asymmetry": 0.44, "isotope": "67Zn", "quadrupole_coupling_size_MHz": 13.5, "highest_NQR_line_MHz": 3.9}}}, "structure": {"origin_choice": 2, "cell": {"a": 10.337, "c": 6.705}, "sites": [["Ca", "4a", 0, 0.75, 0.125], ["Co", "8d", 0, 0, 0.5], ["Zn", "4b", 0, 0.25, 0.375], ["Zn", "32i", 0.1219, 0.0435, 0.19]], "relaxed_in": "r²SCAN", "starting_structure": "a calculated one from the Alexandria database"}, "ground_state": {"method": "r²SCAN", "program": "dft", "energy_above_hull_meV_per_atom": 53, "magnetic_order": "antiferromagnetic"}, "notes_on_the_results": {"notes": ["By Löwdin's projections, Co's d orbitals hold 8.07 electrons, and dxy + dx²−y² − (dxz + dyz)/2 − dz² is +0.17, with z along the axis of Vzz. These counts move charge from anions to cations, so they compare only between sites with like neighbours, and to about 0.03 electron. A positive imbalance makes Vzz more positive, but uneven p orbitals, which aren't counted, often outweigh it.", "At Ca, Zn1 and Zn2, a coarser mesh of k-points may change the gradient by up to a quarter, or by 0.04 × 10²¹ V/m² where it is small.", "Where the asymmetry is near 1, Vzz's sign and axis say little."]}, "run_times": {"this_property": ["r²SCAN single point with electric field gradients, 2 runs (24 atoms, spin-polarised): 2.5 min (640 k-points) and 3.0 min (256 k-points) on 16 vCPUs.", "r²SCAN single point (24 atoms, 256 k-points, spin-polarised): 83 s on 16 vCPUs (AMD EPYC).", "Together these used 1.8 vCPU-hours."]}}